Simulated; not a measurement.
{"formula": "UAu2", "space_group": "P6/mmm", "property": "altermagnetism and spin splitting", "method": {"name": "r²SCAN", "program": "dft", "known_error": "Its classing of a given order agreed with a second analysis for all 137 antiferromagnets in our tests, so it is as sure as the calculated order and structure."}, "notes": ["These values belong to the calculated collinear order, which may well not be the real one, and another order would have others.", "The values leave out spin–orbit coupling.", "The remaining notes are on the crystal's structure and ground state.", "A measured crystal that otherwise matches it is reported with a distortion to a lower symmetry, which the calculated one lacks.", "A partly filled 5f shell has several states in r²SCAN, and a calculation can end in one that is up to 0.1 eV per atom above the lowest, with another gap and another ranking of the magnetic orders. In our tests, r²SCAN's volumes for metals with moments on uranium ran from 4% too small to 7% too large.", "The moments on uranium are the spins alone, without the orbital moment, which opposes the spin and is usually as large or larger. The real moments on uranium, and their order, may be quite different, and in many such metals they vanish.", "DFT can miss strong correlation in the 5f bands of uranium, so the real states at the Fermi level may be quite different.", "r²SCAN can give a metal moments that are too large, or that the real one lacks, and can choose the wrong order."], "caution": "The crystal's structure or ground state is in some doubt; see the notes after the results.", "structure": {"cell": {"a": 4.794, "c": 3.152}, "sites": [["U", "1a", 0, 0, 0], ["Au", "2d", "1/3", "2/3", 0.5]], "relaxed_in": "r²SCAN", "starting_structure": "a calculated one from the Materials Project"}, "values": {"is_altermagnet": false, "largest_spin_moment_within_a_sphere_μB": 2.39}, "measured": ["Measured: ordered moment 1 μB (for U, 2 K, magnetometry and neutron diffraction)."], "ground_state": {"method": "r²SCAN", "program": "dft", "energy_above_hull_meV_per_atom": 0, "magnetic_order": "antiferromagnetic"}, "notes_on_the_results": {"notes": ["In the calculated order, spins are parallel out to 3.15 Å, and opposed in 2/3 of the U–U pairs at 4.79 Å and in 2/3 at 5.74 Å. The real crystal's pattern can be another.", "It isn't an altermagnet, since a translation takes one spin's atoms to the other's, which makes the two spins' bands the same at every k-point. None of the orders that were searched is one.", "The remaining notes are on the crystal's structure and ground state.", "In its magnetic order, a distortion strains the crystal by up to 0.3%, which is averaged out in the structure that is given."]}}